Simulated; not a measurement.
{"material": "P4/mbm YB₄(100) on Fm-3m Ir(111)", "family": "joints between two conductors", "design": {"substrate": "Ir", "film": "YB4", "fit": 1}, "method": "One abrupt interface between two stoichiometric slabs in vacuum, at 0 K, with the film strained to the substrate. Each crystal was relaxed beforehand in r²SCAN+rVV10 in VASP. The learned potential PET-MAD ranked its faces and endings, and with D3 chose the arrangement, and but for a ferromagnet set the film's thinning and inner displacements and each slab's far face, which DFT holds as they are. r²SCAN+rVV10 in our DFT code (PAW, 480 eV, dipole correction) relaxed up to 6 Å on each side of the interface, and the same atoms of each slab alone, for up to three pairs of endings. The values are those of the pair with the highest work of separation less what its two cuts cost in the potential.", "check_against_measurements": {"summary": "The works were compared with published values for 30 pairs. The 6 pairs of solid elements, whose values rest on estimated surface energies, were 0.27 J/m² off (root mean square), but the 24 of a metal on a carbide, nitride or boride, mostly measured as liquid drops and then raised by 28% (the median by which the solid metals' calculated surface energies exceed their liquids' measured surface tensions), were 1.3 J/m² too high on average, and their differences hardly beat predicting none (1.15 against 1.26 J/m²). The work functions of 41 faces, nearly all of elements, were 0.31 eV off, and 0.11 eV too low on average. Works between other compounds, and the distance, are unchecked. About a fifth of the library was added after this comparison: most of its magnets, ordered alloys and semimetals, every crystal of over 24 atoms, and those with Pr, Nd or a noble gas.", "properties": {"work of separation": {"bar": "missed, with an error in a change of 1.18 J/m², against a bar of 0.45 and 1.44 for predicting no change", "least_change_taken_as_resolved": "1.45 J/m²"}, "contact potential": {"bar": "missed, with an error in a change of 0.41 eV, against a bar of 0.30 and 0.82 for predicting no change", "least_change_taken_as_resolved": "0.45 eV"}}}, "warnings": ["Nothing tests whether the two crystals would react, or whether this interface could be grown. Other faces, endings or oxygen contents can give very different values."], "substrate": {"formula": "Ir", "space_group": "Fm-3m", "lattice_lengths_A": [3.833, 3.833, 3.833], "face": "(111)", "cells_in_the_ending": 1, "outer_planes_before_relaxing": "Ir, Ir at 2.2 Å", "bare_work_function_eV": 5.63}, "film": {"formula": "YB4", "space_group": "P4/mbm", "lattice_lengths_A": [7.096, 7.096, 4.013], "face": "(100)", "cells_in_the_ending": 1, "outer_planes_before_relaxing": "YB, B at 0.7 Å, B₃ at 1.2 Å, B at 1.6 Å", "bare_work_function_eV": 3.76}, "fit": "2 cells of YB₄(100) on 9 of Ir(111), with [01-1] along [10-1], in 57.2 Å² and 134 atoms; the film is strained by +1.3% and −0.8% in the plane and −0.1% along its normal", "values": {"work_of_separation_J_per_m2": 3.5, "shortest_distance_across_A": 2.2, "contact_potential_eV": -1.87}, "standard_errors": {}, "definitions": {"work_of_separation_J_per_m2": "The energy to part the interface into two relaxed slabs, with the film still strained.", "shortest_distance_across_A": "The shortest distance between an atom of the substrate and one of the film.", "contact_potential_eV": "The film's work function less the substrate's, on the bare faces that join."}, "search": ["the learned potential PET-MAD, with D3's dispersion, relaxed 32 placings, and has a work of separation of 3.57 J/m² for this one", "YB₄ ends, before relaxing and in one cell of its face, in YB, B at 0.7 Å, B₃ at 1.2 Å, B at 1.6 Å"], "other_endings": [], "bonding": "shortest distance across 2.20 Å (B–Ir, the film's atom first); contacts within 1.17 times their covalent radii and 0.7 Å of both atoms' shortest: B–Ir 10.5 per nm² at 2.20–2.39 Å, Y–Ir 10.5 per nm² at 2.62–2.83 Å", "structure": {"cell_A": [[8.13, 0.0, 0.0], [-4.065, 7.041, 0.0], [0.0, 0.0, 40.32]], "symbols": "Ir Ir Ir Ir Ir Ir Ir Ir Ir Ir Ir Ir Ir Ir Ir Ir Ir Ir Ir Ir Ir Ir Ir Ir Ir Ir Ir Ir Ir Ir Ir Ir Ir Ir Ir Ir Ir Ir Ir Ir Ir Ir Ir Ir Ir Ir Ir Ir Ir Ir Ir Ir Ir Ir Y B B B B B B B B Y Y B B B B B B B B Y Y B B B B B B B B Y Y B B B B B B B B Y Y B B B B B B B B Y Y B B B B B B B B Y Y B B B B B B B B Y Y B B B B B B B B Y", "substrate_atoms": 54, "positions_from_the_learned_potential_A": [[1.36, 0.78, 7.11], [0.0, 1.56, 9.28], [0.0, 0.0, 11.48], [1.37, 0.79, 13.7], [0.02, 1.6, 15.88], [0.06, 0.04, 17.92], [0.0, 3.13, 7.11], [-1.35, 3.91, 9.28], [-1.36, 2.35, 11.48], [0.0, 3.13, 13.7], [-1.35, 3.92, 15.93], [6.78, 2.28, 18.14], [-1.35, 5.48, 7.11], [-2.71, 6.26, 9.28], [-2.71, 4.69, 11.48], [-1.35, 5.48, 13.7], [-2.67, 6.26, 15.88], [5.36, 4.74, 18.14], [4.07, 0.78, 7.11], [2.71, 1.56, 9.28], [2.71, -0.0, 11.48], [4.06, 0.79, 13.71], [2.68, 1.55, 15.97], [-1.23, 7.0, 18.54], [2.71, 3.13, 7.11], [1.36, 3.91, 9.28], [1.36, 2.35, 11.48], [2.71, 3.12, 13.71], [1.36, 3.88, 15.91], [1.39, 2.48, 18.54], [1.36, 5.48, 7.11], [0.0, 6.26, 9.28], [-0.0, 4.69, 11.48], [1.35, 5.47, 13.69], [-0.02, 6.29, 15.91], [0.06, 4.73, 18.04], [6.78, 0.78, 7.11], [5.42, 1.56, 9.28], [5.42, -0.0, 11.48], [6.77, 0.78, 13.73], [5.41, 1.55, 15.91], [5.45, 0.01, 18.17], [5.42, 3.13, 7.11], [4.07, 3.91, 9.28], [4.07, 2.35, 11.48], [5.42, 3.13, 13.75], [4.05, 3.91, 15.91], [4.05, 2.34, 18.09], [4.07, 5.48, 7.11], [2.71, 6.26, 9.28], [2.71, 4.69, 11.48], [4.06, 5.48, 13.73], [2.66, 6.23, 15.9], [2.73, 4.72, 18.17], [1.72, 5.69, 33.18], [-0.83, 6.56, 33.21], [4.45, 4.92, 32.41], [-2.24, 5.75, 32.38], [-0.59, 5.31, 32.03], [2.27, 0.36, 32.04], [-0.11, 6.98, 31.64], [5.39, 0.78, 31.35], [-1.41, 6.23, 30.75], [6.05, 3.5, 30.73], [0.9, 5.22, 29.73], [5.68, 0.94, 29.66], [-1.75, 6.04, 29.07], [4.94, 5.2, 28.7], [5.3, 2.11, 28.44], [6.51, 0.01, 28.44], [4.83, 0.45, 28.16], [-0.69, 6.66, 27.82], [4.1, 4.71, 27.19], [-1.3, 3.95, 27.15], [1.75, 5.71, 26.18], [-0.98, 6.47, 26.14], [4.4, 4.9, 25.51], [-2.28, 5.72, 25.16], [-0.6, 5.29, 24.9], [2.25, 0.35, 24.89], [-0.14, 6.96, 24.63], [5.37, 0.75, 24.26], [-1.42, 6.21, 23.65], [5.96, 3.45, 23.63], [0.97, 5.25, 22.63], [5.67, 0.92, 22.59], [-1.72, 6.06, 21.96], [4.91, 5.19, 21.66], [5.28, 2.09, 21.34], [6.47, 0.0, 21.31], [4.82, 0.46, 20.99], [-0.75, 6.76, 20.68], [4.16, 4.68, 20.04], [-1.25, 3.98, 20.35], [3.75, 2.17, 33.18], [1.2, 3.04, 33.21], [6.48, 1.4, 32.41], [-0.21, 2.23, 32.38], [1.44, 1.79, 32.03], [0.24, 3.88, 32.04], [1.92, 3.45, 31.64], [3.36, 4.3, 31.35], [0.62, 2.71, 30.75], [4.02, 7.02, 30.73], [2.93, 1.7, 29.73], [3.65, 4.46, 29.66], [0.28, 2.52, 29.07], [6.98, 1.68, 28.7], [3.27, 5.63, 28.44], [4.48, 3.53, 28.44], [2.8, 3.97, 28.16], [1.35, 3.14, 27.82], [6.13, 1.19, 27.19], [0.73, 0.43, 27.15], [3.78, 2.19, 26.18], [1.05, 2.95, 26.14], [6.43, 1.38, 25.51], [-0.25, 2.21, 25.16], [1.43, 1.77, 24.9], [0.22, 3.87, 24.9], [1.89, 3.44, 24.63], [3.33, 4.28, 24.26], [0.6, 2.7, 23.65], [3.92, 6.96, 23.63], [2.99, 1.73, 22.65], [3.63, 4.45, 22.59], [0.32, 2.52, 21.96], [6.96, 1.66, 21.66], [3.24, 5.6, 21.31], [4.45, 3.52, 21.34], [2.81, 3.94, 20.99], [1.41, 3.01, 20.68], [6.14, 1.27, 20.04], [0.76, 0.44, 20.41]], "relaxed_positions_A": [[1.36, 0.78, 7.11], [0.0, 1.56, 9.28], [0.0, 0.0, 11.48], [1.38, 0.78, 13.69], [0.02, 1.58, 15.9], [0.01, 0.01, 17.94], [0.0, 3.13, 7.11], [-1.35, 3.91, 9.28], [-1.36, 2.35, 11.48], [0.01, 3.12, 13.69], [-1.35, 3.91, 15.93], [6.76, 2.27, 18.15], [-1.35, 5.48, 7.11], [-2.71, 6.26, 9.28], [-2.71, 4.69, 11.48], [-1.34, 5.47, 13.7], [-2.69, 6.27, 15.89], [5.33, 4.73, 18.13], [4.07, 0.78, 7.11], [2.71, 1.56, 9.28], [2.71, 0.0, 11.48], [4.07, 0.78, 13.7], [2.69, 1.56, 15.95], [-1.27, 7.02, 18.51], [2.71, 3.13, 7.11], [1.36, 3.91, 9.28], [1.36, 2.35, 11.48], [2.72, 3.12, 13.7], [1.36, 3.89, 15.91], [1.36, 2.44, 18.5], [1.36, 5.48, 7.11], [0.0, 6.26, 9.28], [0.0, 4.69, 11.48], [1.36, 5.47, 13.69], [-0.02, 6.28, 15.92], [0.05, 4.73, 18.05], [6.78, 0.78, 7.11], [5.42, 1.56, 9.28], [5.42, 0.0, 11.48], [6.78, 0.78, 13.71], [5.41, 1.56, 15.9], [5.41, 0.01, 18.15], [5.42, 3.13, 7.11], [4.07, 3.91, 9.28], [4.07, 2.35, 11.48], [5.42, 3.13, 13.72], [4.05, 3.91, 15.91], [4.03, 2.34, 18.07], [4.07, 5.48, 7.11], [2.71, 6.26, 9.28], [2.71, 4.69, 11.48], [4.07, 5.47, 13.71], [2.67, 6.24, 15.88], [2.7, 4.7, 18.14], [1.71, 5.7, 33.17], [-0.84, 6.57, 33.19], [4.44, 4.93, 32.4], [-2.25, 5.75, 32.37], [-0.6, 5.32, 32.01], [2.26, 0.36, 32.02], [-0.12, 6.98, 31.62], [5.38, 0.78, 31.33], [-1.42, 6.23, 30.73], [6.05, 3.5, 30.71], [0.89, 5.22, 29.71], [5.67, 0.94, 29.64], [-1.76, 6.04, 29.05], [4.94, 5.21, 28.68], [5.29, 2.12, 28.42], [6.5, 0.02, 28.42], [4.82, 0.45, 28.15], [-0.69, 6.67, 27.8], [4.09, 4.71, 27.17], [-1.31, 3.96, 27.13], [1.74, 5.71, 26.16], [-0.99, 6.48, 26.12], [4.39, 4.91, 25.49], [-2.29, 5.73, 25.14], [-0.61, 5.31, 24.88], [2.24, 0.36, 24.87], [-0.14, 6.97, 24.61], [5.37, 0.75, 24.24], [-1.44, 6.22, 23.62], [5.98, 3.46, 23.63], [0.95, 5.26, 22.62], [5.67, 0.92, 22.55], [-1.72, 6.06, 21.94], [4.92, 5.21, 21.63], [5.28, 2.11, 21.33], [6.48, 0.02, 21.26], [4.82, 0.47, 20.94], [-0.75, 6.76, 20.64], [4.18, 4.68, 20.02], [-1.25, 3.99, 20.34], [3.74, 2.18, 33.17], [1.19, 3.05, 33.19], [6.47, 1.4, 32.4], [-0.22, 2.23, 32.37], [1.44, 1.8, 32.01], [0.23, 3.89, 32.02], [1.91, 3.46, 31.62], [3.35, 4.3, 31.33], [0.61, 2.71, 30.73], [4.01, 7.02, 30.71], [2.92, 1.7, 29.71], [3.64, 4.46, 29.64], [0.28, 2.52, 29.05], [6.97, 1.69, 28.68], [3.26, 5.64, 28.42], [4.47, 3.54, 28.42], [2.79, 3.98, 28.15], [1.34, 3.15, 27.8], [6.12, 1.19, 27.17], [0.73, 0.44, 27.13], [3.77, 2.19, 26.16], [1.04, 2.96, 26.12], [6.42, 1.39, 25.49], [-0.26, 2.21, 25.14], [1.42, 1.79, 24.87], [0.21, 3.88, 24.87], [1.89, 3.45, 24.61], [3.32, 4.3, 24.24], [0.59, 2.71, 23.62], [3.93, 6.98, 23.65], [2.99, 1.74, 22.65], [3.62, 4.47, 22.55], [0.32, 2.53, 21.94], [6.96, 1.67, 21.63], [3.24, 5.62, 21.26], [4.45, 3.54, 21.33], [2.8, 3.95, 20.94], [1.41, 3.03, 20.64], [6.13, 1.31, 20.02], [0.77, 0.45, 20.42]], "largest_force_eV_per_A": 0.055}, "run_times": ["structure search with the learned potential PET-MAD and D3 (134 atoms): 336 s on 16 vCPUs (AMD EPYC).", "r²SCAN+rVV10 relaxation of a slab in our DFT code, 3 runs (54 to 134 atoms): 38 to 142 s each on 16 vCPUs (AMD EPYC, Intel Xeon).", "r²SCAN+rVV10 single point of a slab in our DFT code (134 atoms): 173 s on 60 vCPUs (AMD EPYC).", "r²SCAN+rVV10 single point of a slab in our DFT code, 2 runs (54 to 80 atoms): 50 to 81 s each on 16 vCPUs (AMD EPYC)."]}